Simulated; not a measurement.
{"material": "Ti(0001) on Si₃N₄(10−10) (β-silicon nitride structure)", "family": "metal films on ceramics with which they would react", "design": {"metal": "Ti(0001)", "substrate": "Si3N4(10-10)"}, "interface": "Ti(0001) on Si₃N₄(10−10) (β-silicon nitride structure)", "metal_structure": "hcp", "model": "A clean film on a clean face, at 0 K. It is strained to a common cell with at least six of its atoms to a layer, and never to a smaller one or a multiple of that, even where the two lattices match, so it usually meets the face at many different sites. The work of adhesion is the work to part them, or twice the metal's surface energy if that is less. The contact angle follows from it by the Young–Dupré equation.", "method": "r²SCAN+rVV10 with PAW at 450 eV, in the DFT code. The learned potential PET-MAD searched for the face's reconstruction and the film's placing, and DFT relaxed the lowest that it found, with the ceramic's lower half held and the film's outer layers rigid. There is no dipole correction. Each material's crystal and surface energy, and an insulator's band edges, were calculated once beforehand, and aren't among this design's timed runs.", "check_against_measurements": {"summary": "This method failed its check. On 45 pairs that would react, changes in the work of adhesion were 1.3 J/m² from those of liquid drops, mostly read at second hand, where 0.45 was allowed and predicting none gives 0.94. Under half of the large changes had the right sign. The drops' works were divided by 0.78, for temperature. A real drop lies on the products of its reaction, while this film lies on the unreacted crystal. The angle was not scored, and the height and any barrier are unchecked.", "properties": {}}, "caution": "Some of these results are doubtful; see the notes after them.", "work_of_adhesion_J_per_m2": 4.26, "work_to_part_J_per_m2": 4.26, "work_to_part_before_sides_relax_J_per_m2": 5.94, "work_to_part_by_PET_MAD_J_per_m2": 3.84, "given_back_as_sides_relax_J_per_m2": {"film": 0.55, "ceramic": 1.12}, "contact_angle_degrees": 39, "metal_surface_energy_J_per_m2": 2.4, "ceramic_surface_energy_mean_of_both_faces_J_per_m2": 2.86, "first_layer_above_highest_ceramic_atom_angstrom": 1.76, "first_layer_to_nearest_ceramic_atom": {"Ti–Si": {"least_angstrom": 2.52, "mean_angstrom": 2.77, "film_atoms": 15, "film_atoms_near_the_least": 10, "near_means_within_angstrom": 0.35}, "Ti–N": {"least_angstrom": 2.17, "mean_angstrom": 2.41, "film_atoms": 15, "film_atoms_near_the_least": 10, "near_means_within_angstrom": 0.35}}, "in_the_top_angstrom_of_a_cell_of_the_bare_face": "3 N and 3 Si", "area_angstrom2": 110.3, "film_principal_strains": [0.0496, -0.0566], "angle_as_laid_between_film_shortest_in_plane_bond_and_face_shortest_repeat_degrees": 31.1, "k_mesh": [3, 2, 1], "electron_barrier_with_HSE06_edges_eV": 2.81, "ceramic_HSE06_gap_on_its_mesh_eV": 5.77, "barrier_range_over_the_middle_atoms_eV": 0.77, "barrier_definition": "The bulk's HSE06 conduction edge, lined up on the electrostatic potential at the slab's middle atoms, less the slab's r²SCAN+rVV10 Fermi level. The range is the span of those atoms' line-ups. That span is between single sites of a thin, relaxed slab, and isn't the mean's error. In 173 test designs the innermost atoms alone moved the mean by at most about 0.25 eV.", "bulk_HSE06_and_r2SCAN_edges_seconds_on_16_CPUs": 40, "structure_relaxed_by_PET_MAD": {"cell_angstrom": [[-7.595, 2.904, 0.0], [-7.595, -11.616, 0.0], [0.0, 0.0, 31.317]], "elements": ["Si", "Si", "Si", "Si", "Si", "N", "N", "N", "N", "N", "N", "N", "N", "N", "N", "N", "N", "N", "N", "N", "Si", "Si", "Si", "Si", "Si", "Si", "Si", "Si", "Si", "Si", "N", "N", "N", "N", "N", "N", "N", "N", "N", "N", "Si", "Si", "Si", "Si", "Si", "Si", "Si", "Si", "Si", "Si", "N", "N", "N", "N", "N", "N", "N", "N", "N", "N", "N", "N", "N", "N", "N", "Si", "Si", "Si", "Si", "Si", "Si", "Si", "Si", "Si", "Si", "N", "N", "N", "N", "N", "N", "N", "N", "N", "N", "N", "N", "N", "N", "N", "Si", "Si", "Si", "Si", "Si", "Si", "Si", "Si", "Si", "Si", "N", "N", "N", "N", "N", "N", "N", "N", "N", "N", "Si", "Si", "Si", "Si", "Si", "Si", "Si", "Si", "Si", "Si", "N", "N", "N", "N", "N", "N", "N", "N", "N", "N", "N", "N", "N", "N", "N", "Si", "Si", "Si", "Si", "Si", "Ti", "Ti", "Ti", "Ti", "Ti", "Ti", "Ti", "Ti", "Ti", "Ti", "Ti", "Ti", "Ti", "Ti", "Ti", "Ti", "Ti", "Ti", "Ti", "Ti", "Ti", "Ti", "Ti", "Ti", "Ti", "Ti", "Ti", "Ti", "Ti", "Ti", "Ti", "Ti", "Ti", "Ti", "Ti", "Ti", "Ti", "Ti", "Ti", "Ti", "Ti", "Ti", "Ti", "Ti", "Ti", "Ti", "Ti", "Ti", "Ti", "Ti", "Ti", "Ti", "Ti", "Ti", "Ti", "Ti", "Ti", "Ti", "Ti", "Ti"], "positions_angstrom": [[-14.492, -7.986, 6.013], [-6.897, -7.986, 6.013], [-6.897, -5.082, 6.013], [-6.897, 0.726, 6.013], [-6.897, -2.178, 6.013], [-10.948, -6.535, 5.623], [-10.948, -3.631, 5.623], [-3.353, -3.631, 5.623], [-10.948, -9.439, 5.623], [-3.353, -0.727, 5.623], [-6.223, -9.438, 5.5], [-6.223, -6.534, 5.5], [-6.223, -3.63, 5.5], [-6.223, 2.178, 5.5], [-6.223, -0.726, 5.5], [-8.542, -7.986, 6.26], [-8.542, -5.082, 6.26], [-8.542, -2.178, 6.26], [-8.542, -10.89, 6.26], [-8.542, 0.726, 6.26], [-9.547, -6.534, 6.452], [-9.547, -3.63, 6.452], [-9.547, -0.726, 6.452], [-9.547, -9.438, 6.452], [-1.952, -0.726, 6.452], [-12.309, -6.534, 6.474], [-4.714, -6.534, 6.474], [-4.714, -3.63, 6.474], [-12.309, -9.438, 6.474], [-4.714, -0.726, 6.474], [-12.858, -7.986, 7.446], [-5.263, -7.986, 7.446], [-5.263, -5.082, 7.446], [-5.263, 0.726, 7.446], [-5.263, -2.178, 7.446], [-9.944, -6.534, 8.165], [-9.944, -3.63, 8.165], [-9.944, -0.726, 8.165], [-9.944, -9.438, 8.165], [-2.349, -0.726, 8.165], [-10.021, -7.986, 9.063], [-10.021, -5.082, 9.063], [-10.021, -2.178, 9.063], [-2.426, 0.726, 9.063], [-2.426, -2.178, 9.063], [-13.014, -7.986, 9.233], [-5.419, -7.986, 9.233], [-5.419, -5.082, 9.233], [-5.419, 0.726, 9.233], [-5.419, -2.178, 9.233], [-6.279, -9.438, 9.655], [-6.279, -6.534, 9.655], [-6.279, -3.63, 9.655], [-6.279, 2.178, 9.655], [-6.279, -0.726, 9.655], [-8.632, -7.986, 10.09], [-8.632, -5.082, 10.09], [-8.632, -2.178, 10.09], [-8.632, -10.89, 10.09], [-8.632, 0.726, 10.09], [-11.47, -7.986, 10.01], [-11.47, -5.082, 10.01], [-3.875, -5.082, 10.01], [-3.875, 0.726, 10.01], [-3.875, -2.178, 10.01], [-7.807, -6.534, 10.495], [-7.807, -3.63, 10.495], [-7.807, -0.726, 10.495], [-7.807, -9.438, 10.495], [-7.807, 2.178, 10.495], [-11.221, -7.986, 11.723], [-11.223, -5.083, 11.723], [-3.627, -5.083, 11.722], [-3.626, 0.727, 11.723], [-3.627, -2.177, 11.722], [-7.613, -6.529, 12.224], [-7.613, -3.627, 12.223], [-7.613, -0.723, 12.223], [-7.613, -9.435, 12.223], [-7.612, 2.182, 12.222], [-10.411, -6.534, 12.247], [-10.412, -3.631, 12.244], [-2.817, -3.629, 12.244], [-10.411, -9.438, 12.248], [-2.816, -0.725, 12.247], [-12.797, -7.987, 12.422], [-12.798, -5.084, 12.425], [-5.202, -5.084, 12.42], [-5.203, 0.725, 12.422], [-5.203, -2.18, 12.422], [-13.623, -6.537, 12.866], [-6.027, -6.535, 12.867], [-6.027, -3.634, 12.863], [-6.027, 2.177, 12.863], [-6.027, -0.728, 12.863], [-8.998, -6.531, 13.264], [-9.001, -3.63, 13.26], [-9.001, -0.724, 13.259], [-8.997, -9.436, 13.264], [-1.402, -0.722, 13.262], [-9.024, -7.982, 14.25], [-9.028, -5.078, 14.253], [-9.038, -2.176, 14.243], [-9.023, -10.887, 14.253], [-1.43, -2.175, 14.246], [-13.79, -6.54, 14.585], [-6.186, -6.534, 14.587], [-6.187, -3.638, 14.582], [-6.196, 2.174, 14.581], [-6.189, -0.731, 14.582], [-13.722, -7.994, 15.507], [-6.116, -7.99, 15.503], [-6.116, -5.084, 15.513], [-6.118, 0.723, 15.502], [-6.119, -2.186, 15.499], [-8.957, -7.98, 15.981], [-8.964, -5.081, 15.987], [-8.979, -2.179, 15.971], [-8.955, -10.89, 15.988], [-1.364, -2.168, 15.976], [-9.738, -6.531, 16.591], [-9.734, -3.624, 16.607], [-2.127, -3.62, 16.595], [-9.729, -9.43, 16.594], [-2.141, -0.722, 16.586], [-12.188, -7.991, 16.315], [-12.185, -5.084, 16.323], [-4.592, -5.079, 16.348], [-4.585, 0.729, 16.305], [-4.598, -2.184, 16.335], [-7.375, -7.998, 16.675], [-7.38, -5.094, 16.684], [-7.394, -2.196, 16.656], [-7.377, -10.917, 16.691], [-7.378, 0.719, 16.675], [-11.478, -6.544, 16.948], [-3.885, -6.543, 16.971], [-3.858, -3.63, 16.972], [-11.473, -9.441, 16.941], [-3.874, -0.723, 16.934], [-14.874, -3.663, 18.285], [-12.429, -5.141, 18.889], [-17.612, -0.58, 19.067], [-14.942, -6.569, 18.237], [-12.568, -7.998, 18.859], [-17.479, -3.509, 18.969], [-17.513, -9.305, 19.002], [-14.924, -9.513, 18.367], [-17.505, -6.442, 18.986], [-20.174, -10.855, 18.798], [-17.518, -12.196, 19.086], [-19.982, -7.996, 18.889], [-22.599, -12.365, 18.264], [-20.081, -13.753, 18.86], [-22.607, -9.461, 18.176], [-15.892, -5.023, 20.746], [-13.398, -6.296, 21.22], [-18.314, -2.016, 21.252], [-18.276, -7.759, 21.232], [-15.596, -7.909, 20.678], [-18.675, -4.847, 21.067], [-18.979, -10.479, 21.152], [-16.213, -10.648, 21.038], [-20.972, -6.572, 21.176], [-21.065, -12.227, 21.091], [-18.507, -13.314, 21.28], [-21.495, -9.24, 20.802], [-15.666, -2.174, 20.651], [-20.834, -15.188, 20.988], [-23.521, -11.015, 20.799], [-14.904, -5.331, 23.504], [-11.866, -5.525, 23.504], [-16.424, -2.814, 23.504], [-16.424, -7.654, 23.504], [-13.386, -7.848, 23.504], [-17.942, -5.138, 23.504], [-17.942, -9.978, 23.504], [-14.904, -10.171, 23.504], [-19.462, -7.461, 23.504], [-19.462, -12.301, 23.504], [-16.424, -12.494, 23.504], [-20.981, -9.784, 23.504], [-20.981, -14.624, 23.504], [-17.942, -14.818, 23.504], [-22.5, -12.107, 23.504], [-16.424, -6.041, 25.817], [-13.386, -6.235, 25.817], [-17.943, -3.524, 25.817], [-17.943, -8.364, 25.817], [-14.904, -8.558, 25.817], [-19.462, -5.847, 25.817], [-19.462, -10.688, 25.817], [-16.424, -10.881, 25.817], [-20.981, -8.171, 25.817], [-20.981, -13.011, 25.817], [-17.943, -13.204, 25.817], [-22.5, -10.494, 25.817], [-14.904, -3.718, 25.817], [-19.462, -15.528, 25.817], [-24.019, -12.817, 25.817]]}, "structure_relaxed_by_DFT": {"cell_angstrom": [[-7.595, 2.904, 0.0], [-7.595, -11.616, 0.0], [0.0, 0.0, 31.317]], "elements": ["Si", "Si", "Si", "Si", "Si", "N", "N", "N", "N", "N", "N", "N", "N", "N", "N", "N", "N", "N", "N", "N", "Si", "Si", "Si", "Si", "Si", "Si", "Si", "Si", "Si", "Si", "N", "N", "N", "N", "N", "N", "N", "N", "N", "N", "Si", "Si", "Si", "Si", "Si", "Si", "Si", "Si", "Si", "Si", "N", "N", "N", "N", "N", "N", "N", "N", "N", "N", "N", "N", "N", "N", "N", "Si", "Si", "Si", "Si", "Si", "Si", "Si", "Si", "Si", "Si", "N", "N", "N", "N", "N", "N", "N", "N", "N", "N", "N", "N", "N", "N", "N", "Si", "Si", "Si", "Si", "Si", "Si", "Si", "Si", "Si", "Si", "N", "N", "N", "N", "N", "N", "N", "N", "N", "N", "Si", "Si", "Si", "Si", "Si", "Si", "Si", "Si", "Si", "Si", "N", "N", "N", "N", "N", "N", "N", "N", "N", "N", "N", "N", "N", "N", "N", "Si", "Si", "Si", "Si", "Si", "Ti", "Ti", "Ti", "Ti", "Ti", "Ti", "Ti", "Ti", "Ti", "Ti", "Ti", "Ti", "Ti", "Ti", "Ti", "Ti", "Ti", "Ti", "Ti", "Ti", "Ti", "Ti", "Ti", "Ti", "Ti", "Ti", "Ti", "Ti", "Ti", "Ti", "Ti", "Ti", "Ti", "Ti", "Ti", "Ti", "Ti", "Ti", "Ti", "Ti", "Ti", "Ti", "Ti", "Ti", "Ti", "Ti", "Ti", "Ti", "Ti", "Ti", "Ti", "Ti", "Ti", "Ti", "Ti", "Ti", "Ti", "Ti", "Ti", "Ti"], "positions_angstrom": [[-14.492, -7.986, 6.013], [-6.897, -7.986, 6.013], [-6.897, -5.082, 6.013], [-6.897, 0.726, 6.013], [-6.897, -2.178, 6.013], [-10.948, -6.535, 5.623], [-10.948, -3.631, 5.623], [-3.353, -3.631, 5.623], [-10.948, -9.439, 5.623], [-3.353, -0.727, 5.623], [-6.223, -9.438, 5.5], [-6.223, -6.534, 5.5], [-6.223, -3.63, 5.5], [-6.223, 2.178, 5.5], [-6.223, -0.726, 5.5], [-8.542, -7.986, 6.26], [-8.542, -5.082, 6.26], [-8.542, -2.178, 6.26], [-8.542, -10.89, 6.26], [-8.542, 0.726, 6.26], [-9.547, -6.534, 6.452], [-9.547, -3.63, 6.452], [-9.547, -0.726, 6.452], [-9.547, -9.438, 6.452], [-1.952, -0.726, 6.452], [-12.309, -6.534, 6.474], [-4.714, -6.534, 6.474], [-4.714, -3.63, 6.474], [-12.309, -9.438, 6.474], [-4.714, -0.726, 6.474], [-12.858, -7.986, 7.446], [-5.263, -7.986, 7.446], [-5.263, -5.082, 7.446], [-5.263, 0.726, 7.446], [-5.263, -2.178, 7.446], [-9.944, -6.534, 8.165], [-9.944, -3.63, 8.165], [-9.944, -0.726, 8.165], [-9.944, -9.438, 8.165], [-2.349, -0.726, 8.165], [-10.021, -7.986, 9.063], [-10.021, -5.082, 9.063], [-10.021, -2.178, 9.063], [-2.426, 0.726, 9.063], [-2.426, -2.178, 9.063], [-13.014, -7.986, 9.233], [-5.419, -7.986, 9.233], [-5.419, -5.082, 9.233], [-5.419, 0.726, 9.233], [-5.419, -2.178, 9.233], [-6.279, -9.438, 9.655], [-6.279, -6.534, 9.655], [-6.279, -3.63, 9.655], [-6.279, 2.178, 9.655], [-6.279, -0.726, 9.655], [-8.632, -7.986, 10.09], [-8.632, -5.082, 10.09], [-8.632, -2.178, 10.09], [-8.632, -10.89, 10.09], [-8.632, 0.726, 10.09], [-11.47, -7.986, 10.01], [-11.47, -5.082, 10.01], [-3.875, -5.082, 10.01], [-3.875, 0.726, 10.01], [-3.875, -2.178, 10.01], [-7.807, -6.534, 10.495], [-7.807, -3.63, 10.495], [-7.807, -0.726, 10.495], [-7.807, -9.438, 10.495], [-7.807, 2.178, 10.495], [-11.218, -7.983, 11.729], [-11.218, -5.079, 11.729], [-3.623, -5.079, 11.729], [-3.624, 0.729, 11.73], [-3.623, -2.175, 11.729], [-7.615, -6.531, 12.211], [-7.615, -3.628, 12.211], [-7.615, -0.724, 12.211], [-7.615, -9.436, 12.21], [-7.615, 2.181, 12.21], [-10.404, -6.531, 12.245], [-10.404, -3.627, 12.246], [-2.809, -3.627, 12.246], [-10.404, -9.435, 12.245], [-2.809, -0.723, 12.245], [-12.806, -7.982, 12.39], [-12.807, -5.078, 12.389], [-5.211, -5.078, 12.389], [-5.212, 0.73, 12.391], [-5.211, -2.174, 12.391], [-13.625, -6.53, 12.854], [-6.03, -6.53, 12.854], [-6.029, -3.627, 12.854], [-6.03, 2.183, 12.854], [-6.03, -0.722, 12.854], [-8.989, -6.53, 13.273], [-8.989, -3.627, 13.274], [-8.988, -0.722, 13.273], [-8.989, -9.434, 13.273], [-1.393, -0.721, 13.272], [-9.008, -7.982, 14.248], [-9.008, -5.078, 14.25], [-9.007, -2.175, 14.249], [-9.007, -10.885, 14.248], [-1.412, -2.173, 14.247], [-13.802, -6.528, 14.554], [-6.206, -6.528, 14.554], [-6.204, -3.626, 14.555], [-6.209, 2.186, 14.554], [-6.208, -0.721, 14.555], [-13.686, -7.979, 15.481], [-6.088, -7.98, 15.479], [-6.085, -5.078, 15.48], [-6.09, 0.734, 15.478], [-6.085, -2.174, 15.479], [-8.917, -7.979, 15.997], [-8.915, -5.08, 16.001], [-8.915, -2.174, 15.997], [-8.916, -10.883, 15.998], [-1.32, -2.169, 15.995], [-9.693, -6.53, 16.587], [-9.682, -3.625, 16.594], [-2.087, -3.623, 16.583], [-9.693, -9.43, 16.584], [-2.096, -0.719, 16.583], [-12.119, -7.978, 16.192], [-12.115, -5.074, 16.187], [-4.518, -5.082, 16.192], [-4.519, 0.734, 16.176], [-4.517, -2.173, 16.188], [-7.327, -7.979, 16.668], [-7.324, -5.082, 16.67], [-7.324, -2.172, 16.669], [-7.328, -10.881, 16.672], [-7.326, 0.738, 16.669], [-11.46, -6.526, 16.928], [-3.857, -6.534, 16.934], [-3.852, -3.627, 16.921], [-11.461, -9.432, 16.921], [-3.861, -0.714, 16.917], [-14.812, -3.634, 18.307], [-12.41, -5.104, 18.871], [-17.567, -0.711, 18.969], [-14.845, -6.516, 18.286], [-12.48, -7.986, 18.842], [-17.521, -3.598, 18.936], [-17.538, -9.419, 18.933], [-14.84, -9.43, 18.31], [-17.537, -6.547, 18.929], [-20.059, -10.89, 18.81], [-17.543, -12.34, 18.959], [-20.022, -7.974, 18.85], [-22.478, -12.34, 18.278], [-20.039, -13.765, 18.833], [-22.461, -9.419, 18.281], [-15.938, -5.062, 20.715], [-13.503, -6.486, 21.039], [-18.438, -2.229, 21.154], [-18.476, -7.96, 21.11], [-15.796, -7.993, 20.67], [-18.655, -5.067, 21.013], [-18.646, -10.887, 21.039], [-15.925, -10.853, 20.714], [-21.047, -6.578, 21.056], [-21.057, -12.333, 21.016], [-18.576, -13.696, 21.113], [-21.111, -9.407, 20.858], [-15.802, -2.13, 20.658], [-20.966, -15.267, 20.909], [-23.469, -10.945, 20.711], [-15.019, -5.432, 23.462], [-11.981, -5.625, 23.462], [-16.538, -2.915, 23.462], [-16.538, -7.755, 23.462], [-13.5, -7.949, 23.462], [-18.057, -5.238, 23.462], [-18.057, -10.078, 23.462], [-15.019, -10.272, 23.462], [-19.576, -7.561, 23.462], [-19.576, -12.401, 23.462], [-16.538, -12.595, 23.462], [-21.095, -9.885, 23.462], [-21.095, -14.725, 23.462], [-18.057, -14.918, 23.462], [-22.614, -12.208, 23.462], [-16.538, -6.142, 25.775], [-13.5, -6.335, 25.775], [-18.057, -3.625, 25.775], [-18.057, -8.465, 25.775], [-15.019, -8.658, 25.775], [-19.576, -5.948, 25.775], [-19.576, -10.788, 25.775], [-16.538, -10.982, 25.775], [-21.095, -8.271, 25.775], [-21.095, -13.111, 25.775], [-18.057, -13.305, 25.775], [-22.614, -10.594, 25.775], [-15.019, -3.818, 25.775], [-19.576, -15.628, 25.775], [-24.133, -12.918, 25.775]]}, "notes_on_the_results": {"warnings": ["The first layer's atoms have moved sideways against one another by 1.3 Å in rms, so that layer has turned or rearranged under the rest of the film, and the results are for that structure. In PET-MAD this placing takes 3.84 J/m² to part, against a median of 3.78 for all 16.", "The ceramic's top, from which the height is taken, is at its highest Si, and 0.21 Å above the bare face's. Of the atoms in its outer 1 Å, 10 of 15 Si have risen by 0.23 to 0.73 Å, 5 of 15 N have risen by 0.61 to 0.63 Å, 5 of 15 Si have sunk by 0.27 to 0.28 Å and 5 of 15 N have sunk by 0.53 to 0.55 Å. The rest have kept their heights within 0.1 Å.", "Relaxed from where they part, the two sides would give 4.66 J/m². The work to part is less, since a side lies lower when it's relaxed as it was first made.", "By PET-MAD's energies of known phases, these two would react, by 0.83 eV an atom. This is their contact before any new phase has grown."]}, "run_times": ["search of a film's placings with PET-MAD (200 atoms): 460 s on 16 vCPUs (Intel Xeon).", "r²SCAN+rVV10 relaxation of a slab, 6 runs (60 to 200 atoms): 44 to 1,899 s each on 16 vCPUs (AMD EPYC, Intel Xeon).", "r²SCAN+rVV10 levels of a slab (200 atoms): 232 s on 16 vCPUs (Intel Xeon)."]}